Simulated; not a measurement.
{"formula": "CaB3O4(OH)3", "space_group": "P2_1/c", "property": "a calculation that gave no result", "of": {"calculation": "Bader's analysis"}, "method": {"name": "Bader's analysis, for the crystal as relaxed in r²SCAN", "program": "dft"}, "notes": ["The remaining notes are on the crystal's structure and ground state.", "The gap in r²SCAN is typically 20 to 30% too narrow, by our tests."], "structure": {"cell": {"a": 7.225, "b": 8.113, "c": 8.356, "beta": 98.13}, "sites": [["Ca", "4e", 0.0745, 0.2074, 0.3869], ["H", "4e", 0.1346, 0.6153, 0.4219], ["H", "4e", 0.3134, 0.5487, 0.116], ["H", "4e", 0.3525, 0.0474, 0.9335], ["B", "4e", 0.2208, 0.648, 0.8878], ["B", "4e", 0.3108, 0.039, 0.168], ["B", "4e", 0.4845, 0.1911, 0.7165], ["O", "4e", 0.0765, 0.7218, 0.3832], ["O", "4e", 0.1684, 0.5452, 0.7455], ["O", "4e", 0.2023, 0.5453, 0.0366], ["O", "4e", 0.2445, 0.0552, 0.994], ["O", "4e", 0.3389, 0.2075, 0.2406], ["O", "4e", 0.4028, 0.7234, 0.8965], ["O", "4e", 0.4906, 0.5499, 0.6927]], "relaxed_in": "r²SCAN", "starting_structure": "a measured one from the Crystallography Open Database"}, "ground_state": {"method": "r²SCAN", "program": "dft", "energy_above_hull_meV_per_atom": 0, "magnetic_order": "none"}, "notes_on_the_results": {"notes": ["The DFT code has no result, since this run didn't finish."]}, "run_times": {"this_calculation": ["r²SCAN single point with Bader charges, stopped by an error, 3 runs (56 atoms, 90 k-points): 2.8 to 5.6 min each on 16 vCPUs (AMD EPYC), summing to 13 min."]}}